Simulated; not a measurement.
{"formula": "AgCuZnGeTe4", "space_group": "I-4", "property": "Seebeck coefficient against doping and temperature", "of": {"carriers": "electrons"}, "method": {"name": "Boltzmann equation at a constant relaxation time, on HSE06's bands with spin–orbit coupling, as our own script fitted them to its levels and r²SCAN's", "program": "The DFT code and BoltzTraP2 26.3.1", "known_error": "In our tests on five undoped semimetals at 300 K, it had the wrong sign in two, and missed the measured coefficients by 8 to 79 μV/K, while it gave another, Fe₂VAl, a false gap of about 1 eV. In later tests with the DFT code on ScAs and WSi₂, whose bands overlap by over 1 eV, it had the right signs, and missed their small coefficients by up to 7 μV/K. Our only test on a doped crystal whose bands overlap by over 0.1 eV in r²SCAN was Cu₃SbSe₄, which is really a semiconductor, and there it missed measured coefficients by up to 370 μV/K."}, "notes": ["BoltzTraP2 interpolated the bands from 242 k-points that symmetry leaves distinct, and misses further points near the edges by about 1 meV.", "The undoped values hang on the gap, and the coefficient above all on the assumption that electrons and holes have the same relaxation time.", "Each mass is that of one parabolic band with as many electrons and the same conductivity or Seebeck coefficient. Those are of the electrons alone, and count the undoped crystal's own among them.", "The values without an axis are for grains of all orientations side by side.", "While one sign of carrier conducts, the coefficient depends on how the relaxation time changes with energy, and not on its length. The second set of values has scattering in proportion to the density of states, which in doped crystals missed measurements by more, nearly always falling short, and sometimes had the wrong sign.", "The highest power factor is sought among the dopings of 10¹⁷ to 10²¹ per cm³ that give the coefficient the carriers' own sign, and leave the Fermi level within 0.5 eV of the gap.", "Doping only moves the Fermi level in the static crystal's bands, which is crude at 10²¹ per cm³. Phonon drag and polarons are left out, and whether the crystal can be so doped or so heated isn't calculated.", "The remaining notes are on the crystal's structure and ground state.", "r²SCAN+rVV10 puts Cu's and Ag's filled d levels too high, so such a compound's gap is typically 0.6 to 1.1 eV too narrow, and can close."], "caution": "Some of these results are doubtful; see the notes after them.", "values": {"net_doping_per_cm3": [1e+18, 1e+19, 1e+20, 1e+21], "seebeck_coefficient_microvolt_per_K": {"300 K": [-357, -190, -59, null], "600 K": [-123, -232, -114, -41], "900 K": [-66, -131, -155, -61]}, "seebeck_coefficient_with_scattering_by_density_of_states_microvolt_per_K": {"300 K": [-306, -140, -22, null], "600 K": [-136, -182, -53, 20], "900 K": [-90, -120, -81, 21]}, "seebeck_coefficient_by_axis_microvolt_per_K": {"a": {"300 K": [-361, -192, -61, null], "600 K": [-138, -238, -119, -47], "900 K": [-86, -149, -164, -69]}, "c": {"300 K": [-349, -186, -54, null], "600 K": [-89, -216, -100, 1], "900 K": [-15, -86, -128, -10]}}, "conductivity_over_relaxation_time_1e18_per_ohm_m_s": {"300 K": [0.13, 1.2, 10, null], "600 K": [0.63, 1.3, 9.4, 44], "900 K": [2.0, 2.3, 8.5, 42]}, "conductivity_over_relaxation_time_by_axis_1e18_per_ohm_m_s": {"a": {"300 K": [0.13, 1.3, 11, null], "600 K": [0.66, 1.4, 10, 57], "900 K": [2.1, 2.5, 9.5, 55]}, "c": {"300 K": [0.11, 1.1, 8.4, null], "600 K": [0.56, 1.1, 7.4, 17], "900 K": [1.7, 1.9, 6.3, 17]}}, "undoped_seebeck_coefficient_microvolt_per_K": {"300 K": -137, "600 K": -86, "900 K": -57}, "undoped_seebeck_coefficient_with_scattering_by_density_of_states_microvolt_per_K": {"300 K": -162, "600 K": -113, "900 K": -86}, "undoped_seebeck_coefficient_by_axis_microvolt_per_K": {"a": {"300 K": -151, "600 K": -101, "900 K": -78}, "c": {"300 K": -107, "600 K": -49, "900 K": -6}}, "undoped_conductivity_over_relaxation_time_1e18_per_ohm_m_s": {"300 K": 0.034, "600 K": 0.6, "900 K": 2.0}, "undoped_conductivity_over_relaxation_time_by_axis_1e18_per_ohm_m_s": {"a": {"300 K": 0.035, "600 K": 0.63, "900 K": 2.1}, "c": {"300 K": 0.032, "600 K": 0.54, "900 K": 1.7}}, "undoped_carriers_of_each_sign_per_cm3": {"300 K": 1.8e+17, "600 K": 3.4e+18, "900 K": 1.3e+19}, "fermi_level_above_the_conduction_band_bottom_eV": {"300 K": [-0.05, 0.03, 0.17, null], "600 K": [-0.08, -0.02, 0.15, 0.49], "900 K": [-0.08, -0.05, 0.12, 0.47]}, "conductivity_mass_in_electron_masses": {"300 K": [0.23, 0.23, 0.28, null], "600 K": [0.26, 0.26, 0.3, 0.64], "900 K": [0.3, 0.3, 0.34, 0.67]}, "seebeck_mass_in_electron_masses": {"300 K": [0.41, 0.41, 0.43, null], "600 K": [0.42, 0.43, 0.46, 0.68], "900 K": [0.46, 0.46, 0.49, 0.69]}, "highest_power_factor_over_relaxation_time_1e10_W_per_m_K2_s": {"300 K": 4.8, "600 K": 12, "900 K": 21}, "doping_at_that_power_factor_per_cm3": {"300 K": 2e+19, "600 K": 7e+19, "900 K": 2e+20}, "seebeck_coefficient_at_that_power_factor_microvolt_per_K": {"300 K": -134, "600 K": -136, "900 K": -131}, "gap_of_these_bands_eV": 0.19}, "structure": {"cell": {"a": 6.098, "c": 12.204}, "sites": [["Ag", "2a", 0, 0, 0], ["Cu", "2b", 0, 0, 0.5], ["Zn", "2c", 0, 0.5, 0.25], ["Ge", "2d", 0, 0.5, 0.75], ["Te", "8g", 0.2345, 0.2393, 0.6236]], "relaxed_in": "r²SCAN+rVV10", "starting_structure": "a calculated one from the Open Quantum Materials Database"}, "ground_state": {"method": "r²SCAN+rVV10", "program": "dft", "energy_above_hull_meV_per_atom": 25, "magnetic_order": "none"}, "notes_on_the_results": {"notes": ["The bands are r²SCAN's, corrected by a fit to HSE06's own levels at 59 k-points. Near the edges the fit misses a point that is left out of it by about 26 meV, on average.", "The bands have a gap of 0.19 eV, against an overlap of 0.22 eV in r²SCAN with spin–orbit coupling. HSE06 was made self-consistent on a thin k-mesh, which can widen a narrow gap by about 0.05 eV.", "Within 0.3 eV of their bottom, the conduction bands have minima at the zone-boundary point k = (0.5, 0.5, 0) (2 valleys), at a point near k = (0, 0, 0.06) (2 valleys, with one spin, 0.02 eV higher) and at Γ (one valley, with one spin, 0.02 eV higher). Here k is in the reciprocal axes of the conventional cell. Near the conduction band's bottom the fit misses one of HSE06's own levels by 40 meV, so a valley there may be only the fit's, and the electrons' masses and coefficients may be well off. Valleys with a barrier of under 15 meV between them count as one. Where the coupling parts the spins, a valley that is named for a point may lie beside it.", "If the real crystal has a gap, even HSE06 may leave it too narrow or closed, since the structure was relaxed without one, which can move the bonds that set it.", "The undoped crystal's own electrons and holes change the coefficient by 10 μV/K or more up to 10¹⁸ per cm³ at 300 K, up to 10¹⁹ at 600 K and up to 10¹⁹ at 900 K, and the second set's often at heavier doping and lower temperature too. Those values hang on the gap, and on giving electrons and holes the same relaxation time.", "A null Seebeck coefficient at one doping is where the Fermi level would lie over 0.5 eV beyond the gap, which wasn't calculated."]}, "run_times": {"this_property": ["r²SCAN single point, 2 runs (8 atoms): 12 s (4×4×4 k-mesh) and 32 s (432 k-points) on 4 vCPUs (AMD EPYC).", "r²SCAN single point with band energies, 2 runs (8 atoms, 200 k-points): 20 s (bands at 162 k-points) and 34 s (bands at 476 k-points) on 16 vCPUs (AMD EPYC).", "r²SCAN single point with band energies (8 atoms, 200 k-points, bands at 18 k-points): 23 s on 4 vCPUs (AMD EPYC).", "r²SCAN+SOC single point with band energies, 9 runs (8 atoms, 245 k-points): from 25 s (bands at 15 k-points) to 63 s (bands at 85 k-points) on 16 vCPUs (AMD EPYC), summing to 6.6 min.", "Gaussian-process model of a hybrid's correction to the bands, 5 runs: 1 to 2 s each on 4 vCPUs, summing to 6 s.", "HSE06+SOC single point with band energies, 4 runs (8 atoms, 16 k-points, light settings): from 3.8 min to 4.8 min (both of those: bands at 12 k-points) on 16 vCPUs (AMD EPYC), summing to 18 min.", "BoltzTraP2, band interpolation and Boltzmann transport (8 atoms, 8 bands, 242 irreducible k-points): 10 s on 4 vCPUs (Intel Xeon).", "BoltzTraP2, band interpolation and search for valleys (8 atoms, 8 bands, 242 irreducible k-points): 10 s on 4 vCPUs (Intel Xeon).", "Together these used 6.8 vCPU-hours."]}}